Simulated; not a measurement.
{"property": "formation energy and charge levels of a defect in a 2D semiconductor or insulator", "host": "monolayer GaSe (GaSe type)", "formula": "GaSe", "defect": "Na on a site of Ga", "symbol": "Na_Ga", "series": ["Atoms on a site of Ga, in monolayer GaSe, with what is put in changing", "Monolayers with Na on the site of a cation, with the host changing"], "method": "Plane-wave PAW DFT in our DFT code, on a free-standing monolayer that repeats only in its plane, with no symmetry and no vibrations. r²SCAN+rVV10 made 82 rough relaxations in a cell of 48 sites at one k-point, from different sites, remade bonds, random moves and net spins, and from the lowest neutral shapes among 120 relaxations in a learned potential. The search had no starts from the learned potential PET-MAD. In 3,051 other cases its starts gave a neutral form over 0.1 eV (4% of a typical gap) below the other first starts' in 1.0%, and such a form of another defect in 2.4%. That test covered only neutral states. r²SCAN+rVV10 relaxed the lowest few at each charge in the main cell of 144 sites at Γ, and HSE06, which has no dispersion here, relaxed the lowest few of those, and each charge's shape at the next. r²SCAN+rVV10 also tried HSE06's lowest. rev-vdW-DF2 relaxed only r²SCAN+rVV10's lowest, or failing that HSE06's. Each of these three functionals has its own lattice, which is held. Forces were brought under 0.025 eV/Å. The charges from −2 to +2 were tried. The screened hybrid is a single point on HSE06's structure. It is r²SCAN with a share of exact exchange that follows the sheet's calculated screening, from 13% at short range to 100% at long range. Spin–orbit coupling is only in the values that name it, which are single points with any moment along the normal. Each listed charge's lowest state in the main cell was tested by our DFT code's search for lower electronic states. A charged cell is corrected to a lone defect by our own form of the dielectric-slab correction (after Komsa and others, Phys. Rev. X 4, 031044), with r²SCAN+rVV10's static polarisabilities and the far atoms' potentials.", "lab_check_and_known_error": "This kind missed its lab check for levels, sites and ionisation energies, and passed it for the type of doping. The levels were measured by tunnelling in Mo and W dichalcogenides on substrates, while these sheets are free, and are themselves uncertain by 0.1 to 0.35 eV. With spin–orbit shifts added, HSE06's one-electron levels missed 21 measured depths by 0.30 eV on average (14% of the gap, against a mark of 10%), mostly by being shallower, and ordered 87% of clearly different pairs rightly. Its charge transition levels missed 12 by 0.29 eV (15%), the screened hybrid's by 0.27 (14%), and both ordered only 55% rightly. HSE06 had the measured type of doping in 24 of 26 cases, and the site, shape or spin in 10 of 14, some of them measured on thicker crystals, and two hosts' ionisation energies missed by 3% on average. Before doubtful measurements were set aside those were 25 of 29, 10 of 15 and, for three hosts, 6%. No formation energy was checked against a measurement. In r²SCAN+rVV10, and mostly in Mo and W dichalcogenides, a cell about twice as large moved formation energies and levels by 0.02 eV on average (under 1% of the mean energy or gap), though a shallow carrier's can move by 0.2. In that functional VASP repeated 49 formation energies to 0.02 eV on average (0.7% of their mean size), and 99 levels to under 0.01 eV (0.3% of the gap). In 59 cases from across this kind, a search with three times the starts found an HSE06 state that was over 0.1 eV lower (4% of a typical gap) at 10 of 195 charges, by up to 0.85 eV, though at none in a Mo or W dichalcogenide.", "definitions": "A defect counts as named while its guests stay near their sites and no other atom leaves its own by most of a bond. Other defects of the same atoms, such as swaps, weren't searched in full. Charge transition levels are thermodynamic, between the lowest shapes and spins found at each charge, and include the weakly screened energy of charging a sheet in vacuum. Of the band gaps, only the screened hybrid's and G₀W₀'s have that energy too, so a level just beyond another method's edge (a negative depth) can be inside a free sheet's gap. The screened hybrid's depths can be a few tenths of an eV too large, as its gap is mostly wider than G₀W₀'s and lacks spin–orbit coupling. A substrate or a dielectric would narrow the gap, and make donors and acceptors shallower. A carrier spreads over the cell if its mean weight on the outer half of the atoms is over 60% of that on all. A charge that is only such a carrier isn't counted, and a method that doesn't hold a charge has no value for its levels. A defect that is positive at mid-gap acts as a donor, and one that is negative as an acceptor, while a neutral one may still be a deep trap. There two charges are given where a level lies within 0.1 eV, and a neutral defect's spread carrier counts as given up. The screening length is 2π times the in-plane polarisability. One-electron levels are Kohn–Sham eigenvalues above that method's valence band, aligned by the far atoms with no charge correction. They're among the ten bands on either side of the last filled one, less those that spread over the cell. Without spin or spin–orbit coupling each holds two electrons. HSE06's solid reservoirs have r²SCAN+rVV10's cells, which are scaled to its own minimum unless they hold layers, chains or molecules. In a limit that is rich in one of the host's elements, the monolayer sets the other's, and no further compound is considered. A method in which the monolayer is unstable against its elements has no such limits. Heights count from the bent sheet, and nearest atoms are in Å from the defect's middle, with z along the normal. Moments are Hirshfeld's. A small v is a vacancy.", "notes": ["In HSE06 and r²SCAN+rVV10 neutral Na_Ga is metastable, since the same atoms are lower as another defect, which is described at the end. No barrier between them was calculated, and no other neutral value is of that form.", "Na_Ga(0) is counted, in r²SCAN+rVV10 and the runs that start from it, with another shape. There: One Se lies 1.20 Å inwards and 0.53 Å sideways from a site of Se, with 3 Ga at 2.52 (×2) and 2.57 Å and 1 Na at 2.82 Å. One Na lies 0.38 Å inwards and 1.18 Å sideways from a site of Ga, with 4 Se at 2.72 (×2), 2.82 and 3.43 Å and 5 Ga at 2.85, 2.98 (×2) and 3.37 (×2) Å. Those two sites are 2.46 Å apart. The sheet bends by 0.4 Å across the cell.", "In HSE06 the level to the charge +2 lies well inside the valence band, and isn't listed.", "In the screened hybrid the charge +1 isn't listed as stable, since it's the lowest only at Fermi levels where the perfect sheet itself traps carriers, or within 0.05 eV of those."], "host_values": {"lattice_constants_Å": {"HSE06": [3.776], "r²SCAN+rVV10": [3.751], "rev-vdW-DF2": [3.793]}, "bonds_in_HSE06_Å": {"Ga–Ga": [2.46], "Ga–Se": [2.47]}, "band_gap_eV": {"HSE06": 2.85, "screened hybrid": 3.74, "r²SCAN+rVV10": 2.59, "rev-vdW-DF2": 1.86, "r²SCAN+rVV10 with spin–orbit coupling": 2.57, "G₀W₀ from r²SCAN, on HSE06's structure": 3.68}, "valence_band_from_the_vacuum_eV": {"HSE06": -6.31, "screened hybrid": -6.79, "r²SCAN+rVV10": -6.08, "rev-vdW-DF2": -6.02, "r²SCAN+rVV10 with spin–orbit coupling": -6.06}, "static_screening_length_in_r²SCAN+rVV10_Å": 37.5, "carriers_trapped_by_the_perfect_sheet": {"about": "In the same cells and methods, the sheet with no defect was searched for a pair of holes or of electrons that traps itself, from joined atoms and broken bonds, and in HSE06 for a single carrier, from a few distortions. A positive depth means that they are lower trapped than in the band, and a negative one that the state is metastable. No barrier to trapping was calculated, and none of this was checked against a measurement.", "states": [{"carriers": "two electrons", "structure_in_HSE06": "One Ga lies 0.44 Å inwards and 0.91 Å sideways from a site of Ga, with 2 Ga at 2.42 and 2.65 Å and 2 Se at 2.49 Å. From it, that site's other neighbours are 1 Se at 3.48 Å. One Ga lies 0.45 Å inwards and 0.92 Å sideways from a site of Ga, with 2 Ga at 2.42 and 2.65 Å and 2 Se at 2.48 and 2.50 Å. From it, that site's other neighbours are 1 Se at 3.50 Å. Those two sites are 4.51 Å apart.", "transition": "(0/-2)", "below_the_conduction_band_eV": {"HSE06": -0.55, "screened hybrid": -0.11, "r²SCAN+rVV10": -0.57}}, {"carriers": "a hole", "structure_in_HSE06": "No bond is made or broken. The largest moment is 0.08 μB, on Se.", "transition": "(+1/0)", "above_the_valence_band_eV": {"HSE06": -0.27, "screened hybrid": 0.17}}, {"carriers": "two holes", "structure_in_HSE06": "Of the host's atoms, these have drawn apart: Ga–Ga from 2.46 to 4.26 Å.", "transition": "(+2/0)", "above_the_valence_band_eV": {"HSE06": -0.57, "screened hybrid": -0.21, "r²SCAN+rVV10": -0.91}}]}, "formation_energy_eV_per_formula_unit": {"HSE06": -1.42, "r²SCAN+rVV10": -1.26, "rev-vdW-DF2": -1.06}}, "formation_energy_when_neutral_eV": {"caution": "Some of these results are doubtful; see the notes after them.", "from bcc Na and solid Ga (Cmce)": {"HSE06": 1.13, "r²SCAN+rVV10": 1.09, "rev-vdW-DF2": 0.99}, "on the two limits": "They are lower bounds, since a guest's own compounds with the host's elements may form first, which can raise them by several eV.", "Ga-rich, with Na from bcc Na": {"HSE06": 1.13, "r²SCAN+rVV10": 1.09, "rev-vdW-DF2": 0.99}, "Se-rich, with Na from bcc Na": {"HSE06": -0.29, "r²SCAN+rVV10": -0.17, "rev-vdW-DF2": -0.07}, "notes_on_the_results": {"caution": ["At the charge 0, r²SCAN+rVV10 has another shape or spin than HSE06, and rev-vdW-DF2 starts from that. At the charge 0 the same atoms were 0.5 eV lower as another defect, in HSE06, which isn't counted."]}}, "charge_with_the_Fermi_level_at_mid_gap": {"HSE06": "0", "screened hybrid": "0", "r²SCAN+rVV10": "0", "rev-vdW-DF2": "0"}, "charges_stable_within_the_gap": {"HSE06": [0, -1, -2], "screened hybrid": [0, -1, -2]}, "charge_transition_levels": [{"transition": "(+1/0)", "caution": "Some of these results are doubtful; see the notes after them.", "from_the_vacuum_eV": {"HSE06": -6.6, "screened hybrid": -6.64, "r²SCAN+rVV10": -6.35, "rev-vdW-DF2": -6.3, "r²SCAN+rVV10 with spin–orbit coupling": -6.34}, "above_the_valence_band_eV": {"HSE06": -0.29, "screened hybrid": 0.16, "r²SCAN+rVV10": -0.27, "rev-vdW-DF2": -0.28, "r²SCAN+rVV10 with spin–orbit coupling": -0.28}, "below_the_conduction_band_eV": {"HSE06": 3.14, "screened hybrid": 3.58, "r²SCAN+rVV10": 2.86, "rev-vdW-DF2": 2.14, "r²SCAN+rVV10 with spin–orbit coupling": 2.85}, "notes_on_the_results": {"caution": ["In HSE06 and the screened hybrid the perfect sheet's own level for trapped holes is deeper than this one or within 0.2 eV of it, so in this step the defect holds them little better, if at all. At the charge 0, r²SCAN+rVV10 has another shape or spin than HSE06, and rev-vdW-DF2 starts from that. At the charge 0 the same atoms were 0.5 eV lower as another defect, in HSE06, which isn't counted."]}}, {"transition": "(0/-1)", "caution": "Some of these results are doubtful; see the notes after them.", "from_the_vacuum_eV": {"HSE06": -4.59, "screened hybrid": -4.71, "r²SCAN+rVV10": -4.65, "rev-vdW-DF2": -4.7, "r²SCAN+rVV10 with spin–orbit coupling": -4.65}, "above_the_valence_band_eV": {"HSE06": 1.72, "screened hybrid": 2.08, "r²SCAN+rVV10": 1.43, "rev-vdW-DF2": 1.31, "r²SCAN+rVV10 with spin–orbit coupling": 1.41}, "below_the_conduction_band_eV": {"HSE06": 1.12, "screened hybrid": 1.66, "r²SCAN+rVV10": 1.16, "rev-vdW-DF2": 0.55, "r²SCAN+rVV10 with spin–orbit coupling": 1.16}, "notes_on_the_results": {"caution": ["At the charge 0, r²SCAN+rVV10 has another shape or spin than HSE06, and rev-vdW-DF2 starts from that. At the charge 0 the same atoms were 0.5 eV lower as another defect, in HSE06, which isn't counted."]}}, {"transition": "(-1/-2)", "from_the_vacuum_eV": {"HSE06": -3.86, "screened hybrid": -3.86, "r²SCAN+rVV10": -3.84, "rev-vdW-DF2": -4.1, "r²SCAN+rVV10 with spin–orbit coupling": -3.84}, "above_the_valence_band_eV": {"HSE06": 2.45, "screened hybrid": 2.94, "r²SCAN+rVV10": 2.24, "rev-vdW-DF2": 1.92, "r²SCAN+rVV10 with spin–orbit coupling": 2.22}, "below_the_conduction_band_eV": {"HSE06": 0.4, "screened hybrid": 0.8, "r²SCAN+rVV10": 0.35, "rev-vdW-DF2": -0.06, "r²SCAN+rVV10 with spin–orbit coupling": 0.35}}], "agreement_of_the_methods": "HSE06, r²SCAN+rVV10 and rev-vdW-DF2 agree on the sign of the formation energy from the elements, and span 0.14 eV, or 12% of the largest. HSE06, screened hybrid, r²SCAN+rVV10 and rev-vdW-DF2 agree on its charge at mid-gap. From the vacuum, the 4 functionals' (+1/0) levels span 0.34 eV, or 12% of HSE06's gap. From the vacuum, the 4 functionals' (0/-1) levels span 0.12 eV, or 4% of HSE06's gap. From the vacuum, the 4 functionals' (-1/-2) levels span 0.26 eV, or 9% of HSE06's gap.", "states": [{"charge": 1, "method": "HSE06", "net_spin_μB": 1, "structure": "One Se lies 1.18 Å inwards and 0.49 Å sideways from a site of Se, with 3 Ga at 2.52 and 2.54 (×2) Å and 1 Na at 2.82 Å. One Na lies 0.33 Å inwards and 1.14 Å sideways from a site of Ga, with 4 Se at 2.71 (×2), 2.82 and 3.39 Å and 4 Ga at 2.90, 3.01, 3.07 and 3.45 Å. Those two sites are 2.46 Å apart. The sheet bends by 0.5 Å across the cell.", "largest_moments_μB": ["Ga 0.15", "Ga 0.12", "Se 0.12", "Se 0.10", "Se 0.10", "Se 0.09", "Se 0.06"], "Bader_charges_e": ["Se -0.82", "Na +0.83"], "one_electron_levels_in_the_gap_eV": {"HSE06": ["0.03: up, filled, 65% on Se, 35% on Ga", "2.68: up, empty, 54% on Se, 45% on Ga", "0.03: down, filled, 65% on Se, 35% on Ga", "0.50: down, empty, 60% on Se, 40% on Ga", "2.69: down, empty, 54% on Se, 45% on Ga"], "r²SCAN+rVV10 with spin–orbit coupling": ["0.02 (×2): filled", "0.09: empty", "2.26 (×2): empty"]}, "charge_correction_eV": 0.71, "nearest_atoms": ["Se 0.01 1.00 1.14", "Na 0.01 -1.82 1.13", "Ga 0.05 -0.04 -1.17", "Ga -1.91 2.59 0.81", "Ga 2.00 2.56 0.85", "Se 2.17 -1.86 2.76", "Se -2.15 -1.90 2.76", "Ga 2.04 -3.98 1.65", "Ga -2.03 -4.04 1.68", "Se -1.76 -1.63 -1.75", "Ga 1.88 -3.96 -0.82", "Ga -1.89 -4.02 -0.80", "Se 1.76 -1.63 -1.89", "Se 0.01 -5.08 2.67", "Se -1.83 4.63 2.16", "Se 1.81 4.64 2.16", "Se -3.72 1.56 2.15", "Se 3.71 1.56 2.30", "Ga -3.81 -0.78 1.51", "Ga 2.02 2.75 -1.58"]}, {"charge": 0, "method": "HSE06", "net_spin_μB": 0, "structure": "One Ga lies 1.08 Å outwards from a site of Ga, with 3 Se at 2.33 Å and 1 Na at 3.30 Å. One Na lies 0.24 Å inwards from a site of Ga, with 3 Se at 2.74 Å and 1 Ga at 3.30 Å. Those two sites are 2.46 Å apart, one above the other.", "Bader_charges_e": ["Ga +1.01", "Na +0.83"], "one_electron_levels_in_the_gap_eV": {"HSE06": ["2.49: empty, 60% on Ga, 34% on Se, 6% on Na", "2.62: empty, 52% on Se, 40% on Ga, 8% on Na"], "r²SCAN+rVV10 with spin–orbit coupling": ["0.04 (×4): filled", "2.31 (×2): empty"]}, "nearest_atoms": ["Ga 0.00 0.00 -2.22", "Na 0.00 0.00 1.08", "Se 0.00 2.32 -2.35", "Se 2.01 -1.16 -2.33", "Se -2.02 -1.16 -2.35", "Se -2.02 -1.16 2.52", "Se 0.00 2.33 2.52", "Se 2.02 -1.16 2.53", "Ga -3.78 -0.05 1.37", "Ga -1.85 3.30 1.37", "Ga -1.93 -3.24 1.38", "Ga 1.93 -3.24 1.38", "Ga 3.77 -0.05 1.38", "Ga 1.84 3.30 1.37"], "next_states_found": [{"higher_by_eV": {"HSE06": 0.12}, "net_spin_μB": 0, "structure": "One Se lies 1.21 Å inwards and 0.50 Å sideways from a site of Se, with 3 Ga at 2.53 (×2) and 2.57 Å and 1 Na at 2.76 Å. One Na lies 0.15 Å inwards and 1.07 Å sideways from a site of Ga, with 3 Se at 2.69 (×2) and 2.76 Å and 3 Ga at 2.97 and 3.04 (×2) Å. Those two sites are 2.46 Å apart. The sheet bends by 0.4 Å across the cell."}]}, {"charge": -1, "method": "HSE06", "net_spin_μB": 1, "structure": "One Na lies 0.24 Å outwards from a site of Ga, with 3 Se at 2.71 Å and 1 Ga at 3.01 Å.", "largest_moments_μB": ["Ga 0.43", "Se 0.12", "Se 0.12", "Se 0.12", "Na 0.08"], "Bader_charges_e": ["Na +0.80"], "one_electron_levels_in_the_gap_eV": {"HSE06": ["0.06 (×2): up, filled, 65% on Se, 35% on Ga", "0.55: up, filled, 52% on Se, 39% on Ga, 9% on Na", "0.06 (×2): down, filled, 65% on Se, 35% on Ga", "2.13: down, empty, 46% on Ga, 44% on Se, 10% on Na"], "r²SCAN+rVV10 with spin–orbit coupling": ["0.02 (×3): filled", "0.08 (×4): filled", "0.52: filled", "1.67: empty"]}, "charge_correction_eV": 0.73, "nearest_atoms": ["Na 0.00 0.00 1.55", "Ga 0.00 0.00 -1.46", "Se -2.14 -1.23 2.67", "Se 0.00 2.47 2.67", "Se 2.14 -1.23 2.67", "Ga 1.82 3.29 1.36", "Ga -1.94 -3.22 1.36", "Ga -1.82 3.29 1.36", "Ga 1.94 -3.22 1.36", "Ga 3.76 -0.07 1.36", "Ga -3.76 -0.07 1.36"], "next_states_found": [{"higher_by_eV": {"HSE06": 0.32}, "net_spin_μB": 1, "structure": "One Ga lies 1.89 Å outwards from a site of Ga, with 3 Se at 2.46 Å. One Na lies 0.86 Å inwards from a site of Ga, with 3 Se at 2.90 Å. Those two sites are 2.46 Å apart, one above the other."}]}, {"charge": -2, "method": "HSE06", "net_spin_μB": 0, "structure": "One Na lies 0.59 Å outwards from a site of Ga, with 3 Se at 2.71 Å and 1 Ga at 2.87 Å.", "Bader_charges_e": ["Na +0.80"], "one_electron_levels_in_the_gap_eV": {"HSE06": ["0.06: filled, 63% on Se, 36% on Ga", "0.16 (×2): filled, 65% on Se, 35% on Ga", "0.80: filled, 52% on Se, 41% on Ga, 6% on Na"], "r²SCAN+rVV10 with spin–orbit coupling": ["0.02 (×4): filled", "0.11 (×4): filled", "0.19 (×4): filled", "0.83 (×2): filled"]}, "charge_correction_eV": 2.95, "nearest_atoms": ["Na 0.00 0.00 1.95", "Ga 0.00 0.00 -0.92", "Se 0.00 2.58 2.78", "Se 2.23 -1.29 2.78", "Se -2.23 -1.29 2.78", "Ga -1.79 3.27 1.35", "Ga 1.94 -3.19 1.35", "Ga 3.73 -0.08 1.35", "Ga 1.79 3.27 1.35", "Ga -1.94 -3.19 1.35", "Ga -3.73 -0.08 1.35"]}], "lowest_neutral_shapes_of_the_search": [{"method": "r²SCAN+rVV10, roughly, in the small cell", "above_the_lowest_eV": 0.0, "net_spin_μB": 0, "structure": "One Ga lies 1.12 Å outwards from a site of Ga, with 3 Se at 2.32 Å and 1 Na at 3.09 Å. One Na lies 0.47 Å inwards from a site of Ga, with 3 Se at 2.75 Å and 1 Ga at 3.09 Å. Those two sites are 2.44 Å apart, one above the other."}, {"method": "r²SCAN+rVV10, roughly, in the small cell", "above_the_lowest_eV": 0.01, "net_spin_μB": 0, "structure": "One Se lies 1.20 Å inwards and 0.55 Å sideways from a site of Se, with 3 Ga at 2.51 (×2) and 2.58 Å and 1 Na at 2.82 Å. One Na lies 0.41 Å inwards and 1.20 Å sideways from a site of Ga, with 3 Se at 2.71 (×2) and 2.82 Å and 5 Ga at 2.84, 2.96 (×2) and 3.35 (×2) Å. Those two sites are 2.45 Å apart. The sheet bends by 0.2 Å across the cell."}, {"method": "r²SCAN+rVV10, roughly, in the small cell", "above_the_lowest_eV": 1.4, "net_spin_μB": 0, "structure": "One Se lies 1.74 Å inwards and 0.86 Å sideways from a site of Se, with 3 Ga at 2.30, 2.50 and 2.74 Å and 1 Na at 2.80 Å. One Na lies 0.65 Å outwards and 0.28 Å sideways from a site of Ga, with 3 Se at 2.69, 2.73 and 2.80 Å and 1 Ga at 2.97 Å. Those two sites are 2.45 Å apart. Of the host's atoms, these have drawn apart: Ga–Ga from 2.43 to 3.80 Å. The sheet bends by 0.2 Å across the cell."}], "the_same_neutral_atoms_as_another_defect": {"lower_by_eV": {"HSE06": 0.52, "r²SCAN+rVV10": 0.62}, "method": "HSE06", "net_spin_μB": 0, "structure": "One Se lies 1.14 Å inwards and 0.53 Å sideways from a site of Se, with 3 Ga at 2.54 (×2) and 2.56 Å and 1 Na at 2.88 Å. One Na lies 1.23 Å beyond the sheet's outer plane of atoms, in line with a site of Ga along the normal, with 3 Se at 2.75 (×2) and 2.88 Å. A site of Ga is empty, and around it Ga–Se is 4.53 Å, against 4.22 Å in the perfect sheet and Se–Se is 4.29 Å, against 3.78 Å in the perfect sheet. Those two sites are 2.46 Å apart. The sheet bends by 0.3 Å across the cell."}, "run_times": ["r²SCAN+rVV10 single point in our DFT code (48 atoms): 17 s on 4 vCPUs (AMD EPYC).", "r²SCAN+rVV10 rough relaxations of the search, up to eight in turn, in our DFT code, 17 runs (48 atoms): 55 to 871 s each on 4 vCPUs (AMD EPYC 9755).", "relaxations with a learned potential, and not DFT (48 atoms): 5 s on one shared H100.", "r²SCAN+rVV10 single point in our DFT code, 7 runs (144 atoms): 64 to 283 s each on 16 vCPUs (AMD EPYC, AMD EPYC 9755).", "r²SCAN+rVV10 relaxation in our DFT code, 7 runs (144 atoms): 169 to 514 s each on 16 vCPUs (AMD EPYC 9755, Intel Xeon 6975P-C).", "HSE06 single point in our DFT code (144 atoms): 14 s on one H200.", "HSE06 relaxation in our DFT code, 15 runs (144 atoms): 15 to 61 s each on one H100.", "r²SCAN+rVV10 search for a lower electronic state in our DFT code, 7 runs (144 atoms): 358 to 2,613 s each on 16 vCPUs (AMD EPYC 9755, Intel Xeon 6975P-C).", "HSE06 search for a lower electronic state in our DFT code, 6 runs (144 atoms): 44 to 166 s each on one H100.", "screened hybrid single point in our DFT code (144 atoms): 48 s on one H200.", "screened hybrid single point with a search for a lower electronic state in our DFT code, 5 runs (144 atoms): 62 to 153 s each on one H100.", "rev-vdW-DF2 single point in our DFT code (144 atoms): 47 s on 16 vCPUs (AMD EPYC).", "rev-vdW-DF2 relaxation with a search for a lower electronic state in our DFT code, 5 runs (144 atoms): 153 to 620 s each on 16 vCPUs (AMD EPYC 9755, Intel Xeon 6975P-C).", "r²SCAN+rVV10 spin–orbit single point in our DFT code (144 atoms): 16 s on one H200.", "r²SCAN+rVV10 spin–orbit single point with a search for a lower electronic state in our DFT code, 5 runs (144 atoms): 20 to 55 s each on one H100."]}